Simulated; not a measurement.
{"formula": "CaScPu2O8", "space_group": "Pmmn", "property": "relaxed structure and formation energy", "method": {"name": "r²SCAN", "program": "dft", "known_error": "On compounds of Pa to Cm in our tests, with or without rVV10, it missed over 50 measured formation enthalpies by 0.07 to 0.08 eV per atom and 147 volumes by 2.2% on average."}, "notes": ["A learned potential took the relaxation's first steps, and DFT finished it. No distortion of lower symmetry was looked for, except any that an order of spins or orbitals brings, so the crystal may be unstable against one.", "The values with spin–orbit coupling rest on a further run, with no atom moved and the spins started along c. All the others leave it out. With Pa to Cm we haven't tested the coupling's effect on the formation energy against measurement, and it can differ much between functionals and between programs.", "The hull is built from a list of measured and predicted phases of these elements, in the same method. Most of those were relaxed by a learned potential and then loosely by DFT, which in a few left the potential's cell as it was.", "In our tests the cohesive energies of 22 transition metals missed by 0.4 eV per atom on average, and a compound carries its elements' errors in proportion.", "In our tests the cohesive energies of Th to Cm missed by up to 1 eV per atom.", "The density takes Pu's mass number as 244.", "A label such as Pu1 counts that element's sites, in the structure's order.", "Our list of phases has no other structure of this formula, so none was compared.", "A partly filled 5f shell has several states in r²SCAN, and a calculation can end in one that is up to 0.1 eV per atom above the lowest, with another gap and another ranking of the magnetic orders. An order of the 5f electrons can distort a crystal far more here than it really does: in our tests it strained a cubic one by 3.5%.", "The moments on plutonium are the spins alone, without the orbital moment, which opposes the spin and is usually as large or larger. The real moments on plutonium, and their order, may be quite different, or they may vanish.", "Plutonium has no stable isotope, so this crystal is radioactive.", "With spin–orbit coupling a gap in r²SCAN is usually too narrow, so it needn't be nearer the real one than the gap without.", "r²SCAN can choose the wrong magnetic order, or give one to a crystal that really has none."], "caution": "Some of these results are doubtful; see the notes after them.", "structure": {"origin_choice": 2, "cell": {"a": 6.826, "b": 7.02, "c": 6.946}, "sites": [["Ca", "2a", 0.25, 0.25, 0.0045], ["Sc", "2a", 0.25, 0.25, 0.4881], ["Pu", "2b", 0.25, 0.75, 0.2532], ["Pu", "2b", 0.25, 0.75, 0.7467], ["O", "4e", 0.25, 0.5561, 0.5209], ["O", "4e", 0.25, 0.5711, 0.9773], ["O", "4f", 0.0291, 0.25, 0.7367], ["O", "4f", 0.0561, 0.25, 0.2722]], "relaxed_in": "r²SCAN", "before_relaxation": {"source": "a calculated one from the Alexandria database", "space_group": "Cmmm", "cell": {"a": 6.833, "b": 7.101, "c": 6.935}, "sites": [["Ca", "2a", 0, 0, 0], ["Sc", "2d", 0, 0, 0.5], ["Pu", "4l", 0, 0.5, 0.2538], ["O", "4i", 0, 0.3237, 0], ["O", "4j", 0, 0.3055, 0.5], ["O", "8o", 0.2068, 0, 0.2684]]}}, "values": {"formation_energy_eV_per_atom": -3.135, "energy_above_hull_meV_per_atom": 75, "cohesive_energy_eV_per_atom": 6.08, "band_gap_eV": 0.88, "gap_is_direct": true, "least_direct_gap_eV": 0.88, "density_g_per_cm3": 7.0, "volume_Å3_per_atom": 13.87, "magnetic_order": "ferromagnetic", "kind_of_order_is_decided_in_this_method": false, "net_moment_μB_per_formula_unit": 5.0, "formation_energy_with_spin_orbit_eV_per_atom": -3.197, "band_gap_with_spin_orbit_eV": 0.54, "dimensions_of_bonding": 3, "is_polar": false, "nearest_neighbours_Å": {"Pu–O": 1.91, "Sc–O": 2.0, "Ca–O": 2.26}, "neighbours": {"Ca": "6 O (2 at 2.26, 2 at 2.28 and 2 at 2.39 Å) [CaO₆ octahedron, angles 71 to 106°]", "Sc": "6 O (2 at 2.00, 2 at 2.16 and 2 at 2.29 Å) [ScO₆ octahedron, uneven bonds, angles 82 to 97°]", "Pu1": "6 O (2 at 1.91, 2 at 2.29 and 2 at 2.30 Å, the nearest two 176° apart)", "Pu2": "6 O (2 at 2.04, 2 at 2.08 and 2 at 2.09 Å) [PuO₆ octahedron, angles 76 to 101°]", "O1": "2 Pu at 2.08 and 2.30 Å and 1 Sc at 2.16 Å", "O2": "2 Pu at 2.04 and 2.29 Å and 1 Ca at 2.26 Å", "O3": "1 Pu at 1.91 Å, 1 Sc at 2.29 Å and 1 Ca at 2.39 Å", "O4": "1 Sc at 2.00 Å, 1 Pu at 2.09 Å and 1 Ca at 2.28 Å"}, "shortest_distances_of_other_pairs_Å": {"Ca–Sc": 3.36, "Pu–Pu": 3.43, "Sc–Pu": 3.78, "Ca–Pu": 3.83}, "lowest_mixture_of_other_formulas": [{"formula": "CaPu3O8", "space_group": "Cmmm", "share_of_atoms": 0.5, "formation_energy_eV_per_atom": -3.32, "structure_is_by_analogy": true}, {"formula": "Ca2Pu2O7", "space_group": "P-1", "share_of_atoms": 0.229, "formation_energy_eV_per_atom": -3.253, "structure_is_by_analogy": true}, {"formula": "Sc2O3", "space_group": "Ia-3", "share_of_atoms": 0.208, "formation_energy_eV_per_atom": -3.857, "structure_is_from": "the Materials Project"}, {"formula": "O2", "space_group": "C2/m", "share_of_atoms": 0.062, "formation_energy_eV_per_atom": -0.028, "structure_is_from": "the Materials Project"}], "energy_above_that_mixture_meV_per_atom": 75}, "notes_on_the_results": {"notes": ["The crystal's relaxation began in space group Cmmm with 12 atoms in the primitive cell, and didn't keep that symmetry.", "Through its 6 O, Ca shares edges with 2 Sc, and corners with 8 Pu. Through its 6 O, Sc shares edges with 2 Ca, and corners with 8 Pu. Through its 6 O, each Pu shares edges with 2 Pu, and corners with 4 Ca and 4 Sc.", "The formation energy is relative to fcc Ca, hcp Sc (ferromagnetic in r²SCAN, unlike the real metal; the moments lower that metal by about 40 meV per Sc atom), distorted δ-Pu (not its usual form, antiferromagnetic in r²SCAN, unlike the real metal) and O₂ molecules.", "The magnetic order is undecided, since an order that lay near or below parallel spins in rougher runs has no final run on this structure.", "The band gap is direct, at a point near k = (0.47, 0, 0). Both edges of the gap belong to the majority spin. The valence bands are as high at a point near k = (0.43, 0.04, 0.25), to within 0.01 eV. r²SCAN puts the filled 5f levels of plutonium too high and the empty ones too low, so the real gap may be much wider than r²SCAN's, as it was by 1.5 to 2 eV in our tests of three dioxides. Here k is in the reciprocal axes of the conventional cell."]}, "run_times": {"relaxation_and_ground_state": ["The learned potential PET-OMat, first guess at the structure, which DFT may not use (12 atoms): 8 s on 4 vCPUs (Intel Xeon).", "r²SCAN single point, 7 runs (12 atoms): from 16 s (150 k-points, light settings) to 98 s (150 k-points, spin-polarised, light settings) on 4 vCPUs (Intel Xeon), summing to 5.0 min.", "r²SCAN single point, 33 runs (spin-polarised): from 12 s (24 atoms, 96 k-points, light settings) to 9.6 min (24 atoms, 280 k-points) on 16 vCPUs (Intel Xeon), summing to 45 min.", "r²SCAN relaxation, 6 runs (spin-polarised): from 66 s (12 atoms, 256 k-points, 7 steps) to 8.7 min (24 atoms, 128 k-points, 15 steps) on 16 vCPUs (Intel Xeon), summing to 28 min.", "r²SCAN single point with band energies, 4 runs (24 atoms, spin-polarised): from 38 s (36 k-points, bands at 20 k-points) to 1.8 min (108 k-points, bands at 98 k-points) on 16 vCPUs (Intel Xeon), summing to 5.2 min.", "r²SCAN+SOC single point with band energies, 2 runs (24 atoms, 36 k-points): 4.1 min (bands at 20 k-points) and 22 min (with a search for the band edges over many further k-points) on 16 vCPUs (Intel Xeon).", "Together these used 28 vCPU-hours."]}}